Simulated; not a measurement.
{"formula": "CdZnSi2As4", "space_group": "I-4", "property": "lattice thermal conductivity", "of": {"temperature_K": 300}, "method": {"name": "the phonons' Boltzmann equation with three-phonon, four-phonon and isotope scattering, and wave-like tunnelling between branches, on forces from r²SCAN", "program": "The DFT code, phono3py 4.13 and FourPhonon 1.3, with our own scripts for the force constants", "known_error": "In our test of r²SCAN near 300 K on 44 crystals that are bonded in three dimensions, it lay typically 13% above single crystals' measured values and 50% above polycrystals', and one in ten was off by a factor of 2."}, "notes": ["Cd and Zn are ordered here on sites with like surroundings, over which a real sample may mix them at random. The conductivity is the ordered model's. Scattering by disorder is left out, so the disordered alloy's may be several times lower, above all where it mixes unlike masses.", "The conductivity is a mean over directions, for the perfect lattice as it is at 0 K, whether or not that survives to this temperature.", "The force constants were fitted to the forces in 178 randomly displaced supercells, with Born charges found by perturbation theory with r²SCAN.", "The strongest bonds set the cubic forces' share, which says little of a loosely held atom.", "The carriers' medians are weighted by the heat that each mode carries, and that of the free path needn't be the product of the other two. These medians follow whichever modes still carry the heat, so more scattering can raise them.", "Branches are counted from the lowest at each wavevector.", "The phonons' mesh has 1,210 wavevectors, and a listed mode's share of the heat is that of all its equivalent wavevectors together. The modes nearest Γ also stand for the longer waves that the mesh misses, so their shares, and those of the lowest frequencies, depend on the mesh.", "Tunnelling between branches is in the conductivity, and is left out of the shares of the heat and of the medians.", "The grains' walls are taken to scatter every phonon. The values by axis within one grain have the bulk crystal's tunnelling.", "Wavevectors q are in the reciprocal axes of the conventional cell.", "The remaining notes are on the crystal's structure and ground state.", "The gap in r²SCAN is typically 20 to 30% too narrow, by our tests."], "values": {"conductivity_W_per_m_K": 11, "conductivity_by_axis_W_per_m_K": {"a": 11, "b": 11, "c": 10}, "isotopically_pure_conductivity_W_per_m_K": 11, "conductivity_in_100_nm_grains_W_per_m_K": 4.3, "conductivity_by_axis_within_one_100_nm_grain_W_per_m_K": {"a": 4.8, "b": 4.8, "c": 3.4}, "frequency_below_which_heat_is_carried_in_100_nm_grains_cm-1": {"50%": 62, "90%": 155}, "percent_of_heat_by_the_lowest_three_branches_in_100_nm_grains": 51, "lattice_thermal_diffusivity_mm2_per_s": 6.7, "isochoric_heat_capacity_MJ_per_m3_K": 1.65, "heat_carriers": {"median_free_path_nm": 250, "median_speed_km_per_s": 2.5, "median_lifetime_ps": 86, "percent_of_heat_capacity_that_carries_half_the_heat": 0.46}, "frequency_below_which_heat_is_carried_cm-1": {"50%": 37, "90%": 103}, "percent_of_heat_by_frequency_cm-1": {"0 to 20": 17, "20 to 40": 35, "40 to 60": 25, "60 to 80": 8, "80 to 100": 5, "100 to 120": 2, "120 to 140": 2, "140 to 160": 2, "over 160": 4}, "percent_of_heat_by_branch": {"1": 29, "2": 26, "3": 23, "4": 4, "5": 6, "6": 2, "7 to 24": 10}, "modes_that_carry_the_most_heat": [{"branch": 3, "at": "q = (1/11, 0, 0)", "equivalent_wavevectors": 4, "frequency_cm-1": 25, "speed_km_per_s": 4.7, "lifetime_ps": 230, "percent_of_heat": 6.0}, {"branch": 3, "at": "q = (1/11, 0, 1/5)", "equivalent_wavevectors": 8, "frequency_cm-1": 40, "speed_km_per_s": 4.6, "lifetime_ps": 110, "percent_of_heat": 5.2}, {"branch": 1, "at": "q = (1/11, 0, 1/5)", "equivalent_wavevectors": 8, "frequency_cm-1": 18, "speed_km_per_s": 2.2, "lifetime_ps": 380, "percent_of_heat": 4.2}, {"branch": 2, "at": "q = (1/11, 0, 0)", "equivalent_wavevectors": 4, "frequency_cm-1": 17, "speed_km_per_s": 3.1, "lifetime_ps": 340, "percent_of_heat": 4.0}, {"branch": 3, "at": "q = (0, 0, 1/5)", "equivalent_wavevectors": 2, "frequency_cm-1": 27, "speed_km_per_s": 4.4, "lifetime_ps": 260, "percent_of_heat": 3.6}, {"branch": 2, "at": "q = (1/11, 1/11, 1/5)", "equivalent_wavevectors": 8, "frequency_cm-1": 25, "speed_km_per_s": 2.5, "lifetime_ps": 210, "percent_of_heat": 2.5}, {"branch": 1, "at": "q = (1/11, 0, 0)", "equivalent_wavevectors": 4, "frequency_cm-1": 16, "speed_km_per_s": 3.0, "lifetime_ps": 240, "percent_of_heat": 2.5}, {"branch": 1, "at": "q = (1/11, 1/11, 0)", "equivalent_wavevectors": 4, "frequency_cm-1": 18, "speed_km_per_s": 2.4, "lifetime_ps": 400, "percent_of_heat": 2.4}], "heat_capacity_weighted_anharmonic_linewidth_percent_of_frequency": 0.68, "cubic_forces_at_classical_thermal_displacements_percent_of_harmonic": 17, "four_phonon_percent_of_heat_carrying_phonons_scattering": 11, "tunnelling_percent_of_conductivity": 1}, "structure": {"cell": {"a": 5.754, "c": 10.965}, "sites": [["Cd", "2a", 0, 0, 0], ["Zn", "2c", 0, 0.5, 0.25], ["Si", "2b", 0, 0, 0.5], ["Si", "2d", 0, 0.5, 0.75], ["As", "8g", 0.2232, 0.2391, 0.63]], "relaxed_in": "r²SCAN", "starting_structure": "a calculated one from the Open Quantum Materials Database"}, "ground_state": {"method": "r²SCAN", "program": "dft", "energy_above_hull_meV_per_atom": 12, "magnetic_order": "none"}, "notes_on_the_results": {"notes": ["The conductivity would be 13% higher without four-phonon scattering, and 1% lower in the relaxation-time approximation.", "Our own correction for the longest sound waves, which phono3py's mesh samples poorly, gives 16% of the conductivity.", "By the fitted force constants, the lowest optical mode at Γ is 63 cm⁻¹, moving the atoms mostly perpendicular to c, with 40% of its kinetic energy on As, 36% on Cd and 22% on Zn; and the lowest mode of the waves that double the cell, at q = (1/2, 1/2, 0), is 52 cm⁻¹, moving the atoms mostly perpendicular to c, with 54% of its kinetic energy on Cd and 37% on As.", "A separate calculation of its harmonic spectrum, by frozen waves, found no imaginary mode at its own wavevectors."]}, "run_times": {"this_property": ["Drawing of randomly displaced supercells: 1 s on 4 vCPUs (AMD EPYC).", "r²SCAN single point, 64 runs: from 10 s (40 atoms, 9 k-points) to 35 s (24 atoms, 32 k-points) on 16 vCPUs, summing to 17 min.", "r²SCAN single point, 118 runs: from 12 s (24 atoms, 9 k-points) to 38 s (32 atoms, 12 k-points) on 4 vCPUs (AMD EPYC), summing to 53 min.", "r²SCAN DFPT permittivity and Born charges with their ground state (8 atoms, 128 k-points, 9×9×9 k-mesh for the density and further k-points of its own for the field's response): 55 s on 16 vCPUs (AMD EPYC).", "phono3py and FourPhonon, phonon Boltzmann transport with three-phonon scattering and randomly sampled four-phonon processes, after a fit of force constants to given forces (8 atoms, 1,210 three-phonon q-points): 2.5 min on 16 vCPUs (AMD EPYC).", "Together these used 8.9 vCPU-hours."]}}